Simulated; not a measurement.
{"film": "W", "face": "W(110)", "precursor": "W((CH3)3CN)2(N(CH3)2)2", "co_reactants": ["CH3CH(CH3)OH"], "about": "A calculated cycle of thermal atomic layer deposition (ALD), in growth on one face of the film itself, so it says nothing of nucleation on another material. Its values are calculated, and use a measurement only where they say so. The precursor and the process may never have been tried, and volatility wasn't calculated. * marks an adsorbed species, (g) a gas and (s) a solid. Formulas show which atoms are joined, and no multiple bonds.", "caveat": "In rev-vdW-DF2's tests of this slab with Cl, CO and an adatom, a finer k-mesh than the energies' moved an energy of adsorption by up to 0.04 eV (2.1%), a wider cell (where the site was the same) by 0.010 eV (0.5%), and more held layers by 0.02 eV (0.8%), where the percentages are of those energies' mean size.", "series": ["Thermal ALD on W(110) with CH3CH(CH3)OH, in which the metal's precursor changes", "Thermal ALD on W(110) from W((CH3)3CN)2(N(CH3)2)2, in which the co-reactant changes", "Thermal ALD from W((CH3)3CN)2(N(CH3)2)2 and CH3CH(CH3)OH, in which the film or its face changes"], "conditions": "W((CH3)3CN)2(N(CH3)2)2 at 10 Pa for 2 s, then CH3CH(CH3)OH at 100 Pa for 10 s, each followed by 5 s in vacuum.", "method": {"slab": "The slab was cut from the crystal at rev-vdW-DF2's lattice (a = 3.172 Å), and is 6.7 Å thick, with its lowest 50% of atoms held.", "dft": "Plane-wave PAW DFT in our DFT code. Each adsorbed fragment and each step was calculated alone on a slab about 11 to 14 Å wide. Learned potentials proposed poses and paths, and rev-vdW-DF2 gave the structures and the adsorbates' harmonic vibrations. r²SCAN+rVV10, optB88-vdW and RPBE are single points on those. optB88-vdW is close kin to rev-vdW-DF2, so their agreement shows little. RPBE has no dispersion, and can leave a molecule unbound on those structures, which acts as a false barrier to its landing, so its kinetics means little for bulky precursors.", "network": "The steps were listed by rule: the loss of each ligand, the scissions of small fragments, chosen transfers of H and of ligands, and the ways to volatile products. A step outside that list may be faster. A metal complex or silane that any of our cycles doses is taken only in the pose in which it lands, even where a step makes it on the face. Some have a form that is lower by 0.2 to about 2 eV, so such a step can be far too slow. A larger ligand breaks down only by the one or two routes that a rough search with the learned potential PET-MAD found easiest, and takes H in one order. That choice matters: for one Ru precursor, adding other cycles' carbon fragments cut the growth 7 to 600 times, and the precursor's own deposition thousands of times.", "rates": "Harmonic transition-state theory, on the adsorbates' own modes less a saddle's lowest, with those under 50 cm⁻¹ raised to that, and ideal gases with their full entropy. There's no tunnelling, and equivalent paths count once. Diffusion and a molecule's landing in its adsorbed state are assumed to have no barrier. An atom joins or leaves a solid, with no barrier, as a bare adatom. On a flat face a lone one usually lies well above the solid, so the last ligand may leave more easily at a real step or island. A metal atom can also do so with one of the face's O, as at a kink, and in a further run with one halogen. Either can give etching, which may or may not be real. Where DFT's layers of a compound film's own elements, or of Al or Zn, gather into islands, atoms also pass straight between those and the solids, which can speed etching as well as growth, though a step's values are a lone adatom's. Other atoms first have to leave theirs.", "simulation": "Our own mean-field rate equations, with 15 sites a nm² and nothing fitted to measurements, ran from the clean face for up to 100 cycles. Residues can go on building up for thousands, so even a growth that isn't marked as still changing may later fall, or stop. By-products never return, one with a metal, Si or B but no C or H leaves no faster than its vapour pressure in that functional allows (where it isn't also a reactant, and the calculated solids and 100 Pa of O2 can make it up; RPBE's is often many powers of ten above the others', and can give false etching), and the face keeps its structure. In a cycle, residues stay on top and block the face, and a solid that their chemical potentials favour is only noted. The precursor was also run by itself, on the steps that all its cycles on this face share, and once more with its metal's carbides, nitrides, oxides and phosphides free to grow and one atomic layer of the film within reach. Any carbon of its own can also become graphite, with no barrier, in a third such run, and in no other. In those three its own O, and its N except on a nitride, are crowded as its other fragments are. No other solid has a surface of its own, so the model can miss the growth of an oxide that ends a real window. The cycles ended sooner only where they repeated exactly, or were very slow to integrate. Any others are marked as still changing if their deposit varied by over 5% plus 0.005 atoms a nm² in the last 30, unless they swing. A swing's mean can depend on the time steps. Bare foreign adatoms that are under 1e-20 a site name no solid, unless the face also holds islands of them, or bare carbon chains.", "crowding": "A fragment's binding weakens as in DFT's layers of it, or of one with the same two or more atoms other than H, and steeply beyond the densest, which a small cell can make too sharp for a large ligand. Any other, and NH3, is raised by the layer's spreading pressure times its van der Waals footprint, and if it's volatile by at most its binding. Any attraction in DFT's layers is left out, unless single atoms gather into islands. A gas with a calculated vapour pressure counts as volatile above 1e-4 Pa, a sharp switch that can itself start or stop the growth. Only this cycle's own layers lend their curves, so another cycle on this face may crowd the same fragment differently. A molecule that may lie on top of the layer takes almost no room, so one that evaporates slowly can pile up past a layer. A metal complex's saddle is raised as its reactants are, and any other by the mean of its two sides. There are no hydrogen bonds between unlike species, so NH3 and H2O are hindered too much. In 5678 of our rev-vdW-DF2 calculations of a fragment or a saddle in a layer of another, made after this rule was chosen, the mean rise was 0.52 eV, and 0.80 eV by this rule, whose mean error was 0.50 eV (77% of the rises' mean size). 40% of those layers were of O, CO, Cl or F, and 75% on pure metals. A full layer can jam, since a step's products need their whole size in it, which can give a false lack of growth. Growth can be very sensitive to those sizes: making one residue 7% smaller cut one cycle's a hundredfold, and giving fragments that differ only in H their own sizes, in place of one, moved some onsets by over 200 K, in several functionals alike. The model also assumes that H crowds only H, that bare metal atoms crowd only each other, that a co-reactant's own O, N, halogen, Si, B, Al or Zn species crowd only each other (but for O beside a halide or oxide precursor), and that all the rest crowd each other. In DFT's layers those groups do crowd each other. The assumption stands in for a real layer's defects and for reactions on top of it, so the groups' amounts can add up to more than a real face holds. One further run has a single group. Where a layer was calculated in two cells, and its lone fragment binds more strongly in the wider one than in the narrower, that gain is left out, as is any smaller repulsion."}, "checks_against_measurements": ["This model missed our pass mark against published processes (70% of each outcome right, and temperatures within 50 K, better than guessing their median and 75% in order). So did an earlier version, whose cases guided its changes. It ran at its own doses, on flat faces, and is fitted to no case, but wasn't built blind to any. Growth counted, self-limited or not, at any temperature that the paper tried, unless one foreign solid stayed favoured. The figures are rev-vdW-DF2's. Its new cases are too few for a pass. Of 6 processes that grew the metal, it grew it in 3, but all of those are just old cases with one more dose. In 6 that grew an oxide or a nitride, it grew no metal, but nothing else either. For 7 precursors, its temperatures of decomposition were a mean 219 K from the published ones (42% of the absolute temperature; +162 K with its sign), or 120 K (23%; +40 K) if their carbon can become graphite, against 85 K for guessing their median. Many of the published ones are only upper bounds, and one is disputed. On the old cases, which are no test of the changes, it grew the metal in 19 of the 24 that did (RPBE in 4, and rev-vdW-DF2 in 2 if every adsorbate crowds every other), and wrongly in 3 of the 11 that didn't. It was off by 78 K (16%; +58 K) in 18 lowest reported temperatures of growth, against 47 K for guessing, and by 267 K (50%; +255 K) in 8 of decomposition, or 126 K (24%; +37 K) with graphite, against 86 K. Temperatures outside 50 to 650 °C count as those ends, and without graphite 9 of the 15 precursors didn't decompose below 650 °C. Most of the processes that grew the metal burn the ligands of Ru, Rh or Ir, and none confirms the model's growth from a chloride, or of a silicide or an aluminide.", "The model also missed our pass mark on published processes for Co, Cu, Ni, Pt, W and four nitrides, with no silicide or aluminide among them. They were listed beforehand, but the model was then changed after runs on closely related cycles, and a few weren't calculated. In rev-vdW-DF2 it grew the metal in 13 of 15 that did (7 if every adsorbate crowds every other, and 4 in RPBE), though two of those were only a Cu precursor's own decomposition. The count stayed at 13 until more of nitrogen's steps were added, which made it 14, but that came after these results had been seen, so the gain is no test. It grew the metal in just 2 of 12 more that had been set aside as poorer tests. It grew a conducting nitride in 2 of 10 that did, and only from 450 °C. Of 28 that gave an oxide, another nitride or nothing, it wrongly grew the conductor in 11 (4 with that crowding), and nothing in 14. With O₂ or O₃ as the only co-reactant, all 12 processes of Co, Cu, Ni and W really gave oxides, but it gave the metal in 7. It was off by a mean 122 K (23% of the absolute temperature; +89 K with its sign) in 11 lowest reported temperatures of growth, most of all on the nitrides, against 79 K for guessing their median. In 11 temperatures of decomposition, many only bounds and none on Cu or Ni, it was off by 264 K (51%; +264 K), or 135 K (26%; +84 K) with graphite, against 66 K. Those figures count as 650 °C the 2 that didn't grow below that, and the 7 that didn't decompose (1 with graphite).", "Against the tabulated enthalpies of 26 whole reactions of 12 precursors (halides, carbonyls and RuO₄), for each molecule of precursor, the mean absolute error was 1.57 eV (47% of the mean size) in rev-vdW-DF2, 1.59 (47%) in r²SCAN+rVV10, 1.94 (57%) in optB88-vdW and 1.76 (52%) in RPBE. Every one was too far uphill in every method, so the methods' spread doesn't show this error. VASP repeated three of them in all but RPBE, and was a further 0.05 to 0.36 eV uphill (2% to 13% of the error). In rev-vdW-DF2, 93 differences between them of over 0.3 eV (5.1 on average) were 15% off, and 95% had the right sign. So rev-vdW-DF2 missed our pass mark (0.5 eV and 15%). For 3 that burn two precursors' ligands, the mean absolute error was 5.53 eV (8.9% of the mean size) in rev-vdW-DF2, 4.46 (7.1%) in r²SCAN+rVV10, 5.67 (9.1%) in optB88-vdW and 4.88 (7.8%) in RPBE. So rev-vdW-DF2 missed our pass mark (the same).", "Against 15 barriers of small molecules on Ru, Rh, Ir and NiAl, derived from measurements (three are those of functionals that match molecular beams, one of them RPBE), the mean absolute error was 0.41 eV (46% of the mean size) in rev-vdW-DF2, 0.50 (55%) in r²SCAN+rVV10, 0.35 (39%) in optB88-vdW and 0.16 (18%) in RPBE. On average rev-vdW-DF2 put the 7 from the gas 0.56 eV (77%) too low, the 5 splittings on the surface 0.29 eV (31%) too low and the 3 recombinations 0.28 eV (22%) too high. In rev-vdW-DF2, 29 differences between them of over 0.2 eV (0.87 on average) were 58% off, and 86% had the right sign. So rev-vdW-DF2 missed our pass mark (0.2 eV and 25%, with differences under 50% off and 85% right in sign). RPBE met it. Trends between faces are barely tested. No measured case had a halogen, a precursor or a large ligand, or was on Mo or a silicide.", "Against 9 binding energies of H, O and small molecules on Ru, Rh and Ir, derived from measurements, the mean absolute error was 0.33 eV (29% of the mean size) in rev-vdW-DF2, 0.49 (43%) in r²SCAN+rVV10, 0.33 (29%) in optB88-vdW and 0.29 (25%) in RPBE. In rev-vdW-DF2, all of them were too strong. RPBE's error is mostly that of NH₃ and two alkanes, which it binds too weakly or not at all. In rev-vdW-DF2, 7 differences between them of over 0.2 eV (0.61 on average) were 25% off, and 100% had the right sign. So rev-vdW-DF2 missed our pass mark (0.2 eV and 25%, with differences under 50% off and 85% right in sign). Trends between faces are barely tested. No measured case had a halogen, a precursor or a large ligand, or was on Mo or a compound."], "this_network": {"fragments": 99, "steps": {"with a saddle": 150, "with no saddle on their lowest proposed path": 3, "with an estimated top": 2}, "layers": 18}, "how_steps_are_given": "Each functional's list is the reaction energy and the barrier (electronic, in eV), and log10 of the rate constant per second at 200, 300 and 400 °C. All are for the bare face, and count from reactants that lie apart, so crowding changes them. A rate is the constant times each reactant's coverage, and a landing's is for one site at its dose's pressure. The bonds and the prefactor are rev-vdW-DF2's, and the prefactor goes with the electronic barrier at 300 °C. The lists of fastest steps rank only scissions, chosen transfers and desorption, and not additions or most other reverse steps, which may be faster.", "cycle": {"simulation": "rev-vdW-DF2's at 400 °C", "outcome": "no growth of W, with solid WC favoured", "route": "A closed route for one unit of film, which doesn't run at any useful rate. It's pieced together from the commonest steps in any of that simulation's cycles, with a preference for taking up a co-reactant and for ordinary by-products.", "net": {"reaction": "W((CH3)3CN)2(N(CH3)2)2(g) + CH3CH(CH3)OH(g) → W(s) + 2 CH3C(CH3)NH(g) + CH3C(CH3)O(g) + 2 CH3NCH2(g) + 2 CH4(g)", "electronic energy, and free energy at 200, 300 and 400 °C with each gas at 1 bar, in eV": {"rev-vdW-DF2": [3.1, -1.23, -2.04, -2.83], "r²SCAN+rVV10": [3.28, -1.05, -1.86, -2.65], "optB88-vdW": [3.27, -1.06, -1.86, -2.66], "RPBE": [1.58, -2.75, -3.55, -4.35]}, "agreement": "The functionals agree on the sign at 300 °C, where they differ by up to 1.69 eV, or 73% of its mean size.", "by_other_methods": {"about": "Enthalpy at 298 K, partly from measurement. The gases and the solid's free atoms are in each method, in Gaussians, with rev-vdW-DF2's vibrations. The atoms condense by their elements' measured enthalpies of sublimation (CRC Handbook, 2000), and a compound forms from its elements in rev-vdW-DF2. It has no spin–orbit coupling, whose lowering of a heavy atom would put deposition further downhill. No rate or simulation uses it. Against the tabulated enthalpies of 12 reductions of gaseous halides and oxides by H₂, the mean absolute error was 0.46 eV (20% of the mean size) in ωB97M-V, 0.55 (23%) in ωB97M(2) and 0.35 (15%) in CCSD(T). So ωB97M-V missed our pass mark (0.5 eV and 15%). On the 26 reactions by which the slabs' methods were checked, the mean absolute error was 0.72 eV (21% of the mean size) in ωB97M-V, 0.85 (25%) in ωB97M(2) and 0.32 (9.4%) in CCSD(T). On the 3 that burn ligands, the mean absolute error was 1.68 eV (2.7% of the mean size) in ωB97M-V, 1.68 (2.7%) in ωB97M(2) and 0.32 (2.1%) in CCSD(T) (on the 1 that gave a value). No scored case had Rh or Ir.", "enthalpy_at_25_°C_eV": {"ωB97M-V": 1.96, "ωB97M(2)": 3.07}}}, "doses": [{"dose": "W((CH3)3CN)2(N(CH3)2)2", "sum": "W((CH3)3CN)2(N(CH3)2)2(g) + 2 H* → W(s) + 2 CH3C(CH3)NH(g) + 2 CH3NCH2(g) + 2 CH4(g)", "steps": [{"step": "W((CH3)3CN)2(N(CH3)2)2(g) → W((CH3)3CN)2(N(CH3)2)2*", "rev-vdW-DF2": [-4.58, 0.0, 3.6, 3.6, 3.5], "r²SCAN+rVV10": [-5.2, 0.0, 3.6, 3.6, 3.5], "optB88-vdW": [-4.61, 0.0, 3.6, 3.6, 3.5], "RPBE": [-0.61, 0.0, -0.2, -1.4, -2.1]}, {"step": "W((CH3)3CN)2(N(CH3)2)2* → W((CH3)3CN)2(N(CH3)2)* + N(CH3)2*", "rev-vdW-DF2": [-0.97, 0.19, 12.0, 12.3, 12.5], "r²SCAN+rVV10": [-1.11, 0.18, 12.1, 12.4, 12.6], "optB88-vdW": [-0.86, 0.2, 11.9, 12.2, 12.5], "RPBE": [-1.41, 0.0, 13.0, 13.1, 13.1], "bonds_at_the_saddle": "W–N 3.57 Å", "log10_prefactor": 14.0}, {"step": "W((CH3)3CN)2(N(CH3)2)* → W((CH3)3CN)2* + N(CH3)2*", "rev-vdW-DF2": [-0.44, 0.96, 2.8, 4.5, 5.7], "r²SCAN+rVV10": [-0.4, 1.01, 2.3, 4.1, 5.3], "optB88-vdW": [-0.46, 1.0, 2.4, 4.1, 5.4], "RPBE": [-0.55, 1.39, -1.8, 0.7, 2.5], "bonds_at_the_saddle": "W–N 2.59 Å", "log10_prefactor": 12.9}, {"step": "W((CH3)3CN)2* → W(CH3C(CH2)(CH3)N)((CH3)3CN)* + H*", "rev-vdW-DF2": [-0.76, 0.68, 6.2, 7.1, 7.8], "r²SCAN+rVV10": [-1.08, 0.5, 8.2, 8.8, 9.2], "optB88-vdW": [-0.46, 0.98, 3.1, 4.5, 5.6], "RPBE": [0.06, 1.5, -2.4, 0.0, 1.7], "bonds_at_the_saddle": "C–H 1.41 Å", "log10_prefactor": 13.2}, {"step": "W(CH3C(CH2)(CH3)N)((CH3)3CN)* → W((CH3)3CN)* + CH3C(CH2)(CH3)N*", "rev-vdW-DF2": [-0.15, 0.86, 5.2, 6.9, 8.0], "r²SCAN+rVV10": [-0.23, 1.01, 3.6, 5.5, 6.9], "optB88-vdW": [-0.17, 0.74, 6.5, 7.9, 8.9], "RPBE": [-0.37, 0.4, 10.2, 10.9, 11.5], "bonds_at_the_saddle": "W–C 3.19 Å", "log10_prefactor": 14.5}, {"step": "W((CH3)3CN)* → W(CH3C(CH2)(CH3)N)* + H*", "rev-vdW-DF2": [-0.2, 0.68, 6.5, 7.6, 8.3], "r²SCAN+rVV10": [-0.3, 0.7, 6.3, 7.4, 8.2], "optB88-vdW": [-0.15, 0.75, 5.8, 7.0, 7.8], "RPBE": [-0.17, 0.72, 6.1, 7.2, 8.0], "bonds_at_the_saddle": "C–H 1.49 Å", "log10_prefactor": 13.5}, {"step": "W(CH3C(CH2)(CH3)N)* → W* + CH3C(CH2)(CH3)N*", "rev-vdW-DF2": [-0.29, 0.15, 11.0, 11.3, 11.5], "r²SCAN+rVV10": [-0.36, 0.14, 11.1, 11.4, 11.6], "optB88-vdW": [-0.22, 0.16, 10.8, 11.1, 11.4], "RPBE": [-0.25, 0.21, 10.4, 10.8, 11.0], "bonds_at_the_saddle": "W–C 2.58 Å", "log10_prefactor": 12.6}, {"step": "CH3C(CH2)(CH3)N* → CH3C(CH3)N* + CH2*", "times": "2", "rev-vdW-DF2": [-0.38, 0.55, 8.2, 9.2, 9.8], "r²SCAN+rVV10": [-0.45, 0.53, 8.4, 9.3, 9.9], "optB88-vdW": [-0.34, 0.59, 7.8, 8.8, 9.5], "RPBE": [-0.37, 0.59, 7.7, 8.7, 9.5], "bonds_at_the_saddle": "C–C 2.09 Å", "log10_prefactor": 14.0}, {"step": "N(CH3)2* → CH3NCH2* + H*", "times": "2", "rev-vdW-DF2": [-0.93, 0.49, 8.7, 9.4, 9.9], "r²SCAN+rVV10": [-1.16, 0.49, 8.6, 9.3, 9.8], "optB88-vdW": [-0.8, 0.57, 7.8, 8.7, 9.3], "RPBE": [-0.86, 0.54, 8.1, 8.9, 9.5], "bonds_at_the_saddle": "C–H 1.47 Å", "log10_prefactor": 13.7}, {"step": "CH3C(CH3)N* + H* → CH3C(CH3)NH*", "times": "2", "rev-vdW-DF2": [1.04, 1.65, -4.3, -1.2, 0.9], "r²SCAN+rVV10": [1.19, 1.82, -6.1, -2.7, -0.3], "optB88-vdW": [1.0, 1.67, -4.4, -1.4, 0.8], "RPBE": [1.08, 1.7, -4.8, -1.7, 0.6], "bonds_at_the_saddle": "N–H 1.41 Å", "log10_prefactor": 13.3}, {"step": "CH3C(CH3)NH* → CH3C(CH3)NH(g)", "times": "2", "rev-vdW-DF2": [2.28, 2.28, -5.6, -1.4, 1.5], "r²SCAN+rVV10": [2.53, 2.53, -8.2, -3.5, -0.3], "optB88-vdW": [2.24, 2.24, -5.1, -1.0, 1.8], "RPBE": [1.01, 1.01, 8.0, 9.8, 11.1], "log10_prefactor": 18.7}, {"step": "CH3NCH2* → CH3NCH2(g)", "times": "2", "rev-vdW-DF2": [2.82, 2.82, -11.9, -6.8, -3.1], "r²SCAN+rVV10": [3.19, 3.19, -15.8, -9.9, -5.9], "optB88-vdW": [2.71, 2.71, -10.7, -5.8, -2.3], "RPBE": [1.78, 1.78, -0.8, 2.4, 4.7], "log10_prefactor": 18.1}, {"step": "CH2* + H* → CH3*", "times": "2", "rev-vdW-DF2": [0.43, 1.01, 2.6, 4.5, 5.9], "r²SCAN+rVV10": [0.52, 1.14, 1.2, 3.4, 4.9], "optB88-vdW": [0.39, 1.0, 2.7, 4.6, 6.0], "RPBE": [0.39, 1.01, 2.6, 4.5, 5.9], "bonds_at_the_saddle": "C–H 1.69 Å", "log10_prefactor": 13.4}, {"step": "CH3* + H* → CH4*", "times": "2", "rev-vdW-DF2": [0.86, 1.56, -2.5, 0.6, 2.7], "r²SCAN+rVV10": [1.15, 1.82, -5.2, -1.7, 0.7], "optB88-vdW": [0.69, 1.47, -1.5, 1.3, 3.3], "RPBE": [0.42, 1.4, -0.8, 2.0, 3.9], "bonds_at_the_saddle": "C–H 1.50 Å", "log10_prefactor": 14.3}, {"step": "CH4* → CH4(g)", "times": "2", "rev-vdW-DF2": [0.12, 0.12, 11.3, 11.3, 11.3], "r²SCAN+rVV10": [0.15, 0.15, 11.0, 11.0, 11.1], "optB88-vdW": [0.15, 0.15, 10.9, 11.0, 11.0], "RPBE": [-0.07, 0.0, 13.0, 13.0, 12.7], "log10_prefactor": 12.4}, {"step": "W* → W(s)", "reaction_energy_eV": {"rev-vdW-DF2": -1.3, "r²SCAN+rVV10": -1.36, "optB88-vdW": -1.22, "RPBE": -1.2}}]}, {"dose": "CH3CH(CH3)OH", "sum": "CH3CH(CH3)OH(g) → CH3C(CH3)O(g) + 2 H*", "steps": [{"step": "CH3CH(CH3)OH(g) → CH3CH(CH3)OH*", "rev-vdW-DF2": [-1.04, 0.0, 5.0, 5.0, 4.9], "r²SCAN+rVV10": [-1.21, 0.0, 5.0, 5.0, 4.9], "optB88-vdW": [-1.09, 0.0, 5.0, 5.0, 4.9], "RPBE": [-0.25, 0.0, 3.5, 3.3, 3.1]}, {"step": "CH3CH(CH3)OH* → CH3CH(CH3)O* + H*", "rev-vdW-DF2": [-1.53, 0.29, 11.2, 11.5, 11.6], "r²SCAN+rVV10": [-1.74, 0.27, 11.4, 11.6, 11.8], "optB88-vdW": [-1.51, 0.33, 10.7, 11.1, 11.3], "RPBE": [-1.19, 0.45, 9.4, 10.0, 10.4], "bonds_at_the_saddle": "O–H 1.20 Å", "log10_prefactor": 14.0}, {"step": "CH3CH(CH3)O* → CH3C(CH3)O* + H*", "rev-vdW-DF2": [-0.12, 0.83, 5.5, 6.8, 7.7], "r²SCAN+rVV10": [-0.24, 0.82, 5.6, 6.9, 7.8], "optB88-vdW": [-0.04, 0.94, 4.4, 5.8, 6.9], "RPBE": [0.04, 0.98, 3.9, 5.5, 6.6], "bonds_at_the_saddle": "C–H 1.56 Å", "log10_prefactor": 14.1}, {"step": "CH3C(CH3)O* → CH3C(CH3)O(g)", "rev-vdW-DF2": [1.96, 1.96, -2.2, 1.3, 3.8], "r²SCAN+rVV10": [2.25, 2.25, -5.3, -1.2, 1.6], "optB88-vdW": [1.97, 1.97, -2.3, 1.3, 3.8], "RPBE": [0.73, 0.73, 10.9, 12.1, 13.0], "log10_prefactor": 18.6}]}]}, "competing_reactions": {"fastest_steps_of_each_reactant_and_ligand": {"W((CH3)3CN)2(N(CH3)2)2*": [{"step": "W((CH3)3CN)2(N(CH3)2)2* → W((CH3)3CN)2(N(CH3)2)* + N(CH3)2*", "values": "as above"}, {"step": "W((CH3)3CN)2(N(CH3)2)2* → W(CH3C(CH2)(CH3)N)((CH3)3CN)(N(CH3)2)2* + H*", "rev-vdW-DF2": [-0.68, 0.55, 8.5, 9.3, 9.8], "r²SCAN+rVV10": [-0.81, 0.58, 8.1, 9.0, 9.6], "optB88-vdW": [-0.56, 0.64, 7.5, 8.5, 9.2], "RPBE": [-0.55, 0.68, 7.1, 8.2, 8.9], "bonds_at_the_saddle": "C–H 1.51 Å", "log10_prefactor": 14.1}, {"step": "W((CH3)3CN)2(N(CH3)2)2* → W((CH3)3CN)2(CH3NCH2)(N(CH3)2)* + H*", "rev-vdW-DF2": [-1.07, 0.54, 8.3, 9.1, 9.7], "r²SCAN+rVV10": [-1.29, 0.51, 8.5, 9.3, 9.8], "optB88-vdW": [-0.92, 0.7, 6.6, 7.7, 8.5], "RPBE": [-1.03, 0.88, 4.7, 6.1, 7.1], "bonds_at_the_saddle": "C–H 1.54 Å", "log10_prefactor": 13.8}, {"step": "W((CH3)3CN)2(N(CH3)2)2* → W((CH3)3CN)2(N(CH3)2)2(g)", "rev-vdW-DF2": [4.58, 4.58, -25.4, -16.9, -10.9], "r²SCAN+rVV10": [5.2, 5.2, -32.0, -22.3, -15.5], "optB88-vdW": [4.61, 4.61, -25.8, -17.2, -11.1], "RPBE": [0.61, 0.61, 13.0, 13.1, 13.1], "log10_prefactor": 23.4}], "CH3CH(CH3)OH*": [{"step": "CH3CH(CH3)OH* → CH3CH(CH3)O* + H*", "values": "as above"}, {"step": "CH3CH(CH3)OH* → CH3CH(CH3)OH(g)", "rev-vdW-DF2": [1.04, 1.04, 6.1, 7.8, 9.0], "r²SCAN+rVV10": [1.21, 1.21, 4.3, 6.3, 7.8], "optB88-vdW": [1.09, 1.09, 5.5, 7.4, 8.7], "RPBE": [0.25, 0.25, 13.0, 13.1, 13.1], "log10_prefactor": 17.0}, {"step": "CH3CH(CH3)OH* → CH3CH(CH2)OH* + H*", "rev-vdW-DF2": [-0.56, 0.68, 6.2, 7.2, 7.9], "r²SCAN+rVV10": [-0.76, 0.65, 6.4, 7.4, 8.1], "optB88-vdW": [-0.45, 0.77, 5.2, 6.4, 7.2], "RPBE": [-0.25, 0.9, 3.8, 5.2, 6.2], "bonds_at_the_saddle": "C–H 1.46 Å", "log10_prefactor": 13.1}], "(CH3)3CN*": [{"step": "(CH3)3CN* → CH3C(CH2)(CH3)N* + H*", "rev-vdW-DF2": [-0.32, 0.85, 5.2, 6.5, 7.4], "r²SCAN+rVV10": [-0.48, 0.87, 5.0, 6.4, 7.3], "optB88-vdW": [-0.18, 0.95, 4.1, 5.6, 6.7], "RPBE": [-0.12, 0.98, 3.8, 5.3, 6.4], "bonds_at_the_saddle": "C–H 1.56 Å", "log10_prefactor": 14.0}], "N(CH3)2*": [{"step": "N(CH3)2* → CH3NCH2* + H*", "values": "as above"}]}, "the_precursor_alone": {"about": "One dose and purge of the precursor on the clean face at 400 °C, in rev-vdW-DF2's simulation.", "gases_given_off_less_taken_up_per_nm2": {"H2(g)": 11, "W((CH3)3CN)2(N(CH3)2)2(g)": -0.76, "N2(g)": 0.04, "CH3C(CH2)CH3(g)": 0.0084}, "left_on_each_nm2": {"C2*": 4.5, "N*": 2.9, "C*": 0.061}, "one_of_its_routes": "W((CH3)3CN)2(N(CH3)2)2(g) → W(s) + 15 H2(g) + 6 C2* + 4 N*", "steps": [{"step": "W((CH3)3CN)2(N(CH3)2)2(g) → W((CH3)3CN)2(N(CH3)2)2*", "values": "as above"}, {"step": "W((CH3)3CN)2(N(CH3)2)2* → W((CH3)3CN)2(N(CH3)2)* + N(CH3)2*", "values": "as above"}, {"step": "W((CH3)3CN)2(N(CH3)2)* → W((CH3)3CN)2* + N(CH3)2*", "values": "as above"}, {"step": "W((CH3)3CN)2* → W(CH3C(CH2)(CH3)N)((CH3)3CN)* + H*", "values": "as above"}, {"step": "W(CH3C(CH2)(CH3)N)((CH3)3CN)* → W((CH3)3CN)* + CH3C(CH2)(CH3)N*", "values": "as above"}, {"step": "W((CH3)3CN)* → W(CH3C(CH2)(CH3)N)* + H*", "values": "as above"}, {"step": "W(CH3C(CH2)(CH3)N)* → W* + CH3C(CH2)(CH3)N*", "values": "as above"}, {"step": "CH3C(CH2)(CH3)N* → CH3C(CH3)N* + CH2*", "times": "2", "values": "as above"}, {"step": "CH3C(CH3)N* → CH3C(CH2)N* + H*", "times": "2", "rev-vdW-DF2": [-0.7, 0.57, 8.0, 8.9, 9.5], "r²SCAN+rVV10": [-0.9, 0.59, 7.8, 8.7, 9.3], "optB88-vdW": [-0.58, 0.65, 7.2, 8.2, 8.9], "RPBE": [-0.59, 0.64, 7.3, 8.3, 9.0], "bonds_at_the_saddle": "C–H 1.54 Å", "log10_prefactor": 13.9}, {"step": "CH3C(CH2)N* → CH3C(CH)N* + H*", "times": "2", "rev-vdW-DF2": [-0.54, 0.35, 10.4, 10.9, 11.2], "r²SCAN+rVV10": [-0.64, 0.35, 10.4, 10.9, 11.3], "optB88-vdW": [-0.54, 0.39, 10.0, 10.6, 11.0], "RPBE": [-0.55, 0.37, 10.2, 10.7, 11.1], "bonds_at_the_saddle": "C–H 1.53 Å", "log10_prefactor": 14.0}, {"step": "CH3C(CH)N* → CH3CN* + CH*", "times": "2", "rev-vdW-DF2": [-0.93, 0.64, 7.1, 8.2, 8.9], "r²SCAN+rVV10": [-1.23, 0.55, 8.1, 9.0, 9.6], "optB88-vdW": [-0.84, 0.73, 6.1, 7.3, 8.2], "RPBE": [-0.96, 0.71, 6.3, 7.6, 8.4], "bonds_at_the_saddle": "C–C 1.91 Å", "log10_prefactor": 13.8}, {"step": "N(CH3)2* → CH3NCH2* + H*", "times": "2", "values": "as above"}, {"step": "CH3NCH2* → CH3NCH* + H*", "times": "2", "rev-vdW-DF2": [-0.7, 0.27, 11.2, 11.6, 11.9], "r²SCAN+rVV10": [-0.89, 0.28, 11.1, 11.5, 11.8], "optB88-vdW": [-0.64, 0.3, 11.0, 11.4, 11.7], "RPBE": [-0.67, 0.29, 11.0, 11.4, 11.7], "bonds_at_the_saddle": "C–H 1.63 Å", "log10_prefactor": 14.0}, {"step": "CH3NCH* → CH3N* + CH*", "times": "2", "rev-vdW-DF2": [-1.26, 0.59, 7.2, 8.2, 8.9], "r²SCAN+rVV10": [-1.36, 0.69, 6.2, 7.4, 8.2], "optB88-vdW": [-1.29, 0.53, 7.8, 8.7, 9.4], "RPBE": [-1.3, 0.57, 7.4, 8.4, 9.1], "bonds_at_the_saddle": "C–N 2.00 Å", "log10_prefactor": 13.4}, {"step": "CH3CN* → CH2CN* + H*", "times": "2", "rev-vdW-DF2": [0.31, 0.92, 4.6, 6.1, 7.1], "r²SCAN+rVV10": [0.25, 0.96, 4.1, 5.7, 6.8], "optB88-vdW": [0.38, 1.0, 3.7, 5.4, 6.5], "RPBE": [0.41, 1.05, 3.2, 4.9, 6.1], "bonds_at_the_saddle": "C–H 1.59 Å", "log10_prefactor": 14.1}, {"step": "CH2CN* → CHCN* + H*", "times": "2", "rev-vdW-DF2": [-0.27, 0.78, 6.0, 7.2, 8.1], "r²SCAN+rVV10": [-0.45, 0.71, 6.8, 7.9, 8.6], "optB88-vdW": [-0.16, 0.89, 4.8, 6.2, 7.2], "RPBE": [-0.13, 0.92, 4.5, 6.0, 7.0], "bonds_at_the_saddle": "C–H 1.43 Å", "log10_prefactor": 14.1}, {"step": "CHCN* → CN* + CH*", "times": "2", "rev-vdW-DF2": [-1.27, 0.35, 9.8, 10.4, 10.8], "r²SCAN+rVV10": [-1.48, 0.36, 9.7, 10.3, 10.8], "optB88-vdW": [-1.31, 0.33, 10.0, 10.6, 11.0], "RPBE": [-1.34, 0.35, 9.8, 10.4, 10.8], "bonds_at_the_saddle": "C–C 1.94 Å", "log10_prefactor": 13.5}, {"step": "CH3N* → CH2N* + H*", "times": "2", "rev-vdW-DF2": [-0.19, 0.52, 8.1, 8.8, 9.3], "r²SCAN+rVV10": [-0.3, 0.49, 8.4, 9.1, 9.6], "optB88-vdW": [-0.13, 0.6, 7.2, 8.1, 8.7], "RPBE": [-0.11, 0.62, 7.0, 7.9, 8.6], "bonds_at_the_saddle": "C–H 1.56 Å", "log10_prefactor": 13.4}, {"step": "CH2N* → HCN* + H*", "times": "2", "rev-vdW-DF2": [-0.84, 0.38, 10.5, 10.9, 11.3], "r²SCAN+rVV10": [-1.12, 0.27, 11.6, 11.9, 12.1], "optB88-vdW": [-0.72, 0.49, 9.3, 10.0, 10.5], "RPBE": [-0.79, 0.45, 9.7, 10.3, 10.7], "bonds_at_the_saddle": "C–H 1.45 Å", "log10_prefactor": 14.3}, {"step": "HCN* → CH* + N*", "times": "2", "rev-vdW-DF2": [-0.8, 0.97, 3.3, 5.0, 6.3], "r²SCAN+rVV10": [-0.92, 1.04, 2.6, 4.5, 5.8], "optB88-vdW": [-0.84, 0.92, 3.9, 5.5, 6.7], "RPBE": [-0.83, 0.98, 3.2, 5.0, 6.2], "bonds_at_the_saddle": "C–N 2.00 Å", "log10_prefactor": 13.6}, {"step": "CN* → C* + N*", "times": "2", "rev-vdW-DF2": [-0.63, 1.5, -2.3, 0.4, 2.3], "r²SCAN+rVV10": [-0.75, 1.57, -3.1, -0.3, 1.8], "optB88-vdW": [-0.63, 1.48, -2.1, 0.6, 2.5], "RPBE": [-0.54, 1.49, -2.2, 0.5, 2.4], "bonds_at_the_saddle": "C–N 1.85 Å", "log10_prefactor": 13.6}, {"step": "CH2* → CH* + H*", "times": "2", "rev-vdW-DF2": [-0.88, 0.18, 11.9, 12.1, 12.2], "r²SCAN+rVV10": [-1.08, 0.09, 12.8, 12.9, 12.9], "optB88-vdW": [-0.86, 0.22, 11.4, 11.7, 11.9], "RPBE": [-0.92, 0.15, 12.2, 12.3, 12.5], "bonds_at_the_saddle": "C–H 1.46 Å", "log10_prefactor": 13.7}, {"step": "CH* → C* + H*", "times": "10", "rev-vdW-DF2": [0.11, 1.28, 0.6, 2.8, 4.4], "r²SCAN+rVV10": [0.01, 1.27, 0.7, 2.9, 4.4], "optB88-vdW": [0.17, 1.33, 0.1, 2.3, 4.0], "RPBE": [0.25, 1.32, 0.2, 2.5, 4.1], "bonds_at_the_saddle": "C–H 1.58 Å", "log10_prefactor": 14.1}, {"step": "2 C* → C2*", "times": "6", "rev-vdW-DF2": [-0.17, 1.71, -4.8, -1.7, 0.5], "r²SCAN+rVV10": [-0.07, 1.87, -6.5, -3.1, -0.7], "optB88-vdW": [-0.24, 1.65, -4.1, -1.1, 1.0], "RPBE": [-0.37, 1.5, -2.5, 0.2, 2.2], "bonds_at_the_saddle": "C–C 2.04 Å", "log10_prefactor": 13.4}, {"step": "2 H* → H2*", "times": "15", "rev-vdW-DF2": [1.03, 1.07, 2.5, 4.6, 6.0], "r²SCAN+rVV10": [1.21, 1.23, 0.6, 3.0, 4.8], "optB88-vdW": [1.0, 1.05, 2.8, 4.7, 6.1], "RPBE": [1.01, 1.06, 2.7, 4.7, 6.1], "bonds_at_the_saddle": "H–H 1.05 Å", "log10_prefactor": 14.0}, {"step": "H2* → H2(g)", "times": "15", "rev-vdW-DF2": [0.43, 0.43, 10.3, 11.0, 11.5], "r²SCAN+rVV10": [0.58, 0.58, 8.8, 9.7, 10.4], "optB88-vdW": [0.37, 0.37, 11.0, 11.5, 11.9], "RPBE": [0.25, 0.25, 12.2, 12.6, 12.8], "log10_prefactor": 14.8}, {"step": "W* → W(s)", "values": "as above"}]}, "by_thermodynamics": {"about": "Each reactant's most favourable overall reaction by itself or with the film, whatever its rate, among the calculated solids and this network's gases, by rev-vdW-DF2's free energy at 300 °C.", "W((CH3)3CN)2(N(CH3)2)2": {"reaction": "19 W(s) + W((CH3)3CN)2(N(CH3)2)2(g) → 4 W2N(s) + 12 WC(s) + 15 H2(g)", "electronic energy, and free energy at 200, 300 and 400 °C with each gas at 1 bar, in eV": {"rev-vdW-DF2": [-3.32, -14.01, -15.5, -17.01], "r²SCAN+rVV10": [-1.7, -12.39, -13.88, -15.39], "optB88-vdW": [-2.78, -13.46, -14.96, -16.47], "RPBE": [2.72, -7.97, -9.46, -10.97]}, "agreement": "The functionals agree on the sign at 300 °C, where they differ by up to 6.04 eV, or 45% of its mean size."}, "CH3CH(CH3)OH": {"reaction": "3.362 W(s) + CH3CH(CH3)OH(g) → 0.02128 W17O47(s) + 3 WC(s) + 4 H2(g)", "electronic energy, and free energy at 200, 300 and 400 °C with each gas at 1 bar, in eV": {"rev-vdW-DF2": [-1.14, -3.4, -3.68, -3.97], "r²SCAN+rVV10": [-0.8, -3.05, -3.33, -3.62], "optB88-vdW": [-1.2, -3.46, -3.74, -4.03], "RPBE": [0.18, -2.07, -2.36, -2.65]}, "agreement": "The functionals agree on the sign at 300 °C, where they differ by up to 1.38 eV, or 42% of its mean size."}}, "decomposition_in_the_gas": {"method": "Single points in Gaussian bases in our DFT code, on PBE0-D3(BJ) structures, for the single steps that a search with the learned potential OrbMol-v2 found likeliest. Saddles have transition-state theory's rates, and bonds that break without one a ceiling, from rejoining at every collision. The rates are for 10 Pa of the vapour in 100 Pa of N2, and are forward ones alone, so less is lost where the products rejoin. Surfaces, chains and routes of several steps aren't counted, and can be far faster. Against 5 measured rates of silanes' and aluminium alkyls' eliminations at high pressure, the rates were off by a mean factor of 18.1 in ωB97M-V, 19.8 in PBE0-D3(BJ) and 86.0 in r²SCAN-D4. As free-energy barriers, in ωB97M-V, 8 differences between them of over 0.2 eV (0.68 on average) were 29% off, and 100% had the right sign. So ωB97M-V missed our pass mark (tenfold, with differences under 50% off and 85% right in sign). No transition metal's rate was checked, nor the slowing at low pressure. These rates aren't in the simulation.", "W((CH3)3CN)2(N(CH3)2)2": {"fastest_at_400_°C": "W((CH3)3CN)2(N(CH3)2)2 → W((CH3)3CN)2(CH3NCH2) + HN(CH3)2", "log10 of the calculated channels' forward rate per second at 200, 300 and 400 °C": {"ωB97M-V": [-10.3, -5.3, -1.9], "PBE0-D3(BJ)": [-10.3, -5.1, -1.4], "r²SCAN-D4": [-8.5, -3.5, -0.1], "ωB97M(2)": [-10.2, -5.3, -1.8]}}, "CH3CH(CH3)OH": {"fastest_at_400_°C": "CH3CH(CH3)OH → CH3CHCH2 + H2O", "log10 of the calculated channels' forward rate per second at 200, 300 and 400 °C": {"ωB97M-V": [-16.1, -10.9, -7.3], "PBE0-D3(BJ)": [-15.7, -10.5, -6.9], "r²SCAN-D4": [-14.0, -9.2, -5.6], "ωB97M(2)": [-16.6, -11.3, -7.6], "CCSD(T)": [-16.9, -11.6, -7.8]}}}}, "simulated_growth": {"about": "Simulated every 25 °C. Growth is the metal's atoms a nm² in the last cycle, and counts from 0.15. It's unlimited, as in chemical vapour deposition, if it's over 30 or if a dose of the precursor by itself still deposits over a quarter as much after 200 to 1,900 s of it, on the shared steps, which lack any traps or routes that this cycle's add. That deposit may then still be changing, by tenfold or more. What one reactant deposits otherwise is named at about that share, and etching is a net loss of the metal. Such rates assume an endless supply of gas. Self-limited growth needn't be saturated, since the cycle may clear the residues that stop a reactant by itself. A window is where growth is self-limited, the metal's share of the deposit is within 9 at.% of the film's, the precursor doesn't go on depositing with its residues, and no foreign solid is named. One is named only if it's favoured at the end of every dose (in unlimited growth, of the precursor's), among the elements and the incomplete set of compounds, nearly all binary, that were calculated. The face also has to hold over one atom a nm² of each of its foreign elements, even if only in whole ligands, so a solid may be favoured within a window too. Of several, the one that gains most for each of its atoms is named, though another may be more stable. All four functionals put every checked deposition from a halide, a carbonyl or RuO4 too far uphill, by about half of its enthalpy's mean size, so a lack of growth, or etching, may be false even where they agree.", "doubt": "The precursor's carbon has no sink in the model's main runs, so any that stays shuts the face, and limits the growth by assumption. A lack of deposition by the precursor alone, or a window's upper end, is therefore no sign that it's stable. In the other limit, if its carbon can also become graphite with no barrier, which may be too easy, the precursor alone first goes on depositing at 450 °C in rev-vdW-DF2. Only bare C atoms and chains become graphite, so any other fragments can jam the face, and delay that by over 100 K.", "rev-vdW-DF2": {"outcomes": {"50 °C": "no growth of W, with solid WC favoured", "75 to 275 °C": "no growth of W, with solid C favoured", "300 to 575 °C": "no growth of W, with solid WC favoured", "600 to 650 °C": "no growth of W, with solid C favoured"}, "°C": [100, 150, 200, 250, 300, 350, 400], "W in a cycle": [0, 0, 0, 0, 0, 0, 0], "W from the precursor alone, with no sink for its carbon": [0, 0, 0, 0, 0, 0, 0], "W from the precursor alone, if its residues can form solids, and its carbon graphite, with no barrier": [0, 0, 0, 0, 0, 0, 0.022], "C left in broken ligands by its first dose": [12, 12, 11, 10, 10, 9.5, 9.0], "at_400_°C_where_the_cycles_give_no_growth": {"left_on_each_nm2": {"C2*": 6.8, "O*": 1.6, "N*": 0.2}}}, "r²SCAN+rVV10": {"outcomes": {"50 °C": "no growth of W, with solid WC favoured", "75 to 325 °C": "no growth of W, with solid C favoured", "350 to 650 °C": "no growth of W, with solid WC favoured"}, "°C": [100, 150, 200, 250, 300, 350, 400], "W in a cycle": [0, 0, 0, 0, 0, 0, 0], "W from the precursor alone, with no sink for its carbon": [0, 0, 0, 0, 0, 0, 0], "W from the precursor alone, if its residues can form solids, and its carbon graphite, with no barrier": [0, 0, 0, 0, 0, 0, 0], "C left in broken ligands by its first dose": [11, 12, 11, 10, 10, 9.8, 9.5], "at_400_°C_where_the_cycles_give_no_growth": {"left_on_each_nm2": {"C2*": 5.9, "N*": 1.4, "O*": 0.78}, "most_limiting_step": "The face is still slowly filling with C, of which the doses remove less than they bring."}}, "optB88-vdW": {"outcomes": {"50 to 275 °C": "no growth of W, with solid C favoured", "300 to 400 °C": "no growth of W, with solid WC favoured", "425 to 650 °C": "no growth of W, with solid C favoured"}, "°C": [100, 150, 200, 250, 300, 350, 400], "W in a cycle": [0, 0, 0, 0, 0, 0, 0], "W from the precursor alone, with no sink for its carbon": [0, 0, 0, 0, 0, 0, 0], "W from the precursor alone, if its residues can form solids, and its carbon graphite, with no barrier": [0, 0, 0, 0, 0, 0, 0.022], "C left in broken ligands by its first dose": [9.0, 12, 11, 10, 9.8, 9.5, 8.8], "at_400_°C_where_the_cycles_give_no_growth": {"left_on_each_nm2": {"C2*": 6.8, "O*": 1.6, "N*": 0.21, "C*": 0.071}}}, "RPBE": {"outcomes": {"50 to 650 °C": "no growth of W, with solid WC favoured"}, "°C": [100, 150, 200, 250, 300, 350, 400], "W in a cycle": [0, 0, 0, 0, 0, 0, 0], "W from the precursor alone, with no sink for its carbon": [0, 0, 0, 0, 0, 0, 0], "W from the precursor alone, if its residues can form solids, and its carbon graphite, with no barrier": [0, 0, 0, 0, 0, 0, 0], "C left in broken ligands by its first dose": [1.1, 0.96, 1.1, 2.8, 2.0, 1.3, 0.81], "at_400_°C_where_the_cycles_give_no_growth": {"left_on_each_nm2": {"C2*": 3.5, "O*": 2.1, "N*": 0.27, "C*": 0.061}}}, "rev-vdW-DF2, if every adsorbate crowds every other": {"50 to 125 °C": "no growth of W, with solid WC favoured", "150 to 250 °C": "no growth of W, with solid C favoured", "275 to 650 °C": "no growth of W, with solid WC favoured"}}, "one_simulated_cycle": {"about": "Cycle 100 of rev-vdW-DF2's simulation at 400 °C, on each nm². Only the largest amounts are given.", "doses": [{"dose": "W((CH3)3CN)2(N(CH3)2)2", "gases_given_off_less_taken_up": {}, "left_after_its_purge": {"C2*": 6.8, "O*": 1.6, "N*": 0.2}}, {"dose": "CH3CH(CH3)OH", "gases_given_off_less_taken_up": {"H2(g)": 0.11, "CH3CH(CH3)OH(g)": -0.11, "CH3C(CH3)O(g)": 0.1}, "left_after_its_purge": {"C2*": 6.8, "O*": 1.6, "N*": 0.2}}], "atoms_still_piling_up_in_each_cycle": {"C": 0.005}}, "simulated_window_up_to_400_°C": {"rev-vdW-DF2": "none", "r²SCAN+rVV10": "none", "optB88-vdW": "none", "RPBE": "none", "agreement": "No functional has one.", "rev-vdW-DF2, if every adsorbate crowds every other": "none"}}